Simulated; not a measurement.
{"formula": "Y2Pd4Ga3Sn", "space_group": "P-4m2", "property": "plasma frequency and Fermi velocity", "method": {"name": "r²SCAN", "program": "The DFT code and BoltzTraP2 26.3.1", "known_error": "In our tests on 28 metals, its plasma frequencies missed the measured ones by 13% in the median and were mostly too high, most of all in the magnets Fe and FeSn, at 1.7 and 2.6 times the measured."}, "notes": ["BoltzTraP2 interpolated the bands from 276 irreducible k-points. The sums over the Fermi surface are at 300 K, without spin–orbit coupling. The plasma frequency is Drude's, unscreened. All electrons are taken to have one mean free path λ, which isn't calculated. Correlations that make electrons heavier are left out."], "values": {"plasma_frequency_eV": 4.41, "rms_fermi_velocity_1e5_m_per_s": 5.0, "resistivity_times_mean_free_path_1e-16_ohm_m2": 13.7, "lowest_plasma_frequency_eV": 3.38, "highest_plasma_frequency_eV": 4.84, "resistivity_times_mean_free_path_along_best_axis_1e-16_ohm_m2": 11.1, "resistivity_times_mean_free_path_along_worst_axis_1e-16_ohm_m2": 26.5}, "structure": {"cell": {"a": 4.141, "c": 11.063}, "sites": [["Y", "2g", 0, 0.5, 0.2469], ["Pd", "1a", 0, 0, 0], ["Pd", "1b", 0.5, 0.5, 0], ["Pd", "2g", 0, 0.5, 0.6514], ["Ga", "1c", 0.5, 0.5, 0.5], ["Ga", "2g", 0, 0.5, 0.8717], ["Sn", "1d", 0, 0, 0.5]], "relaxed_in": "r²SCAN", "starting_structure": "a calculated one from the Alexandria database"}, "ground_state": {"method": "r²SCAN", "program": "dft", "energy_above_hull_meV_per_atom": 47, "magnetic_order": "none"}, "notes_on_the_results": {"notes": ["The plasma frequency is 4.84 eV in the ab plane and 3.38 along c, with a root mean square of 4.41. On their own k-mesh, these sums have 0.56 states per eV and atom at the Fermi level.", "The resistivity times λ is 11.1 × 10⁻¹⁶ Ω m² in the ab plane and 26.5 along c, with a harmonic mean of 13.7."]}, "run_times": {"this_property": ["r²SCAN single point with band energies (10 atoms, 256 k-points, bands at 50 k-points): 65 s on 4 vCPUs (Intel Xeon).", "r²SCAN single point with band energies, 4 runs (10 atoms, 256 k-points): from 15 s (bands at 276 k-points) to 38 s (bands at 320 k-points) on 16 vCPUs (AMD EPYC), summing to 97 s.", "BoltzTraP2, band interpolation and Boltzmann transport, 3 runs (10 atoms): from 5 s (9 bands, 50 irreducible k-points) to 7 s (10 bands, 276 irreducible k-points) on 4 vCPUs (AMD EPYC), summing to 17 s.", "Together these used 31 vCPU-minutes."]}}